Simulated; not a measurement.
{"material": "amorphous SiO₂/largely crystalline HfO₂ with an oxide layer of 50% Al and 50% Na", "family": "dipole layers between amorphous silica and largely crystalline hafnia", "design": {"dopant": "Na", "codopant": "Al", "share": 50}, "added_cations_1e14_per_cm2": {"Al": 3.63, "Na": 3.63}, "method": "Learned potentials made this structure. NEP89 quenched the two films, and PET-MAD relaxed them, and then, with every mass set to 25 u, melted the middle of the stack at 5000 K, held it at 3200 K for 4.5 ps, cooled it to 1400 K in 9 ps and then to 100 K, and relaxed it. r²SCAN at 500 eV (PAW, Γ point, dipole correction) then relaxed it for up to 12 steps, towards 0.12 eV/Å. Atoms tagged 0 stayed where the potentials put them, and those tagged 2 moved as one body. The undoped stacks' and crystalline oxides' values were calculated beforehand in the DFT code, with the same PAW files. A threshold shift is the vacuum step of a blank, which is the same stack with a layer of HfO₂, less this stack's.", "check_against_measurements": "This method missed its check: for six elements, differences between mean shifts were 0.32 V off, where 0.25 was allowed and predicting no change gives 0.44. That supports a large change's direction, and not its size. The other quantities are unchecked. Measured with Al alone, in other stacks: +40 mV for each 10¹⁴/cm² (Suarez-Segovia et al., IEEE Electron Device Letters), and +0.12 V for 0.56 nm of its oxide (Zheng et al., IEEE Transactions on Electron Devices, 2022). No measured shift was compared for Na.", "limits": "There is no silicon channel, gate metal or fixed charge, and the layer was put at the interface by hand. The potentials have no explicit long-range electrostatics. PET-MAD's energies favour large dipoles more than r²SCAN's do, so it probably exaggerates differences between layers. The slab's free faces can set its gap. The melt's height is fixed by an assumed volume for each oxide, which the added thickness mostly repeats.", "note": "This is one small glass. Its step scatters from glass to glass by 0.6 to 1.2 V, depending on the layer, so only the mean of many is a prediction. A state's shares are as the DFT code divides it among the atoms, and another division would give other shares.", "zero_of_the_shifts": "The blank only adds HfO₂ to HfO₂, which should shift nothing, yet its vacuum step lies 0.26 ± 0.05 V from that of the stack with no layer, for an unknown cause. So the zero of these shifts is unsure by about that much, and those from the blank were mostly more negative than the measured ones.", "threshold_shift_of_all_cells_V": {"mean": -0.811, "standard_error": 0.077, "cells": 125, "mean_from_the_stack_with_no_layer": -0.545}, "r2SCAN": {"vacuum_step_hafnia_less_silica_eV": -1.698, "slab_gap_eV": 3.808, "highest_filled_state_shares": {"O": 0.95, "Si": 0.01, "Hf": 0.01, "Al": 0.02, "Na": 0.01}, "lowest_empty_state_shares": {"O": 0.41, "Si": 0.0, "Hf": 0.58, "Al": 0.0, "Na": 0.01}, "threshold_shift_V": 0.11, "largest_force_left_eV_per_angstrom": 0.113, "dopants": {"Al": {"effective_coordination_number": 3.88, "oxygen_bond_angstrom": 1.761, "share_of_its_oxygens_on_Si": 0.14, "share_of_its_oxygens_on_Hf": 0.79}, "Na": {"effective_coordination_number": 4.86, "oxygen_bond_angstrom": 2.433, "share_of_its_oxygens_on_Si": 0.11, "share_of_its_oxygens_on_Hf": 0.94}}, "Si_O_Si_bridges": 43, "oxygens_on_one_Si": 10, "O_O_bonds": 0}, "structure_from_the_learned_potentials": {"cell_angstrom": [10.5, 10.5, 28.0], "elements": "O Si O O Si O O O O O O O Si Si O O Si Si O O Si O O O O O O Si Si O Si Si O Si Si Si O Si O O O Si Si O O O O O Si Si O O Si Si O O O O O O Si O O O O Si O O O O Si O O O O Hf O O Hf O O O O O O O Hf O O O O O O Hf O O O O Hf O O O Hf Hf O O Hf Hf O O O O O O O O Hf O Hf O Hf Hf O Hf O Hf O Hf O Hf Hf O Hf O O Hf O Hf Hf O O Hf O Hf Al O Na Al O O O Al O Al Na O Na Na O O", "tags": "1110101000100111000001001001111110110001010111110001001000010100101100101222221122111122212121221122121111222111111212221222212121112121222112111111111111111111", "positions_angstrom": [[2.639, 5.612, 10.114], [2.106, 6.887, 10.937], [8.176, 1.157, 12.081], [10.174, 3.996, 5.046], [3.099, 0.169, 13.779], [6.128, 1.006, 5.523], [1.625, 0.717, 13.432], [4.032, 7.667, 8.147], [0.287, 7.834, 7.361], [8.171, 8.088, 7.711], [10.163, 2.785, 13.932], [9.475, 1.37, 5.437], [5.433, 10.312, 6.418], [3.314, 4.286, 9.42], [9.689, 8.396, 9.709], [8.477, 7.269, 11.917], [9.619, 8.668, 8.111], [2.504, 10.096, 6.679], [2.319, 4.42, 5.424], [2.261, 8.677, 5.877], [0.765, 8.012, 5.817], [5.87, 8.135, 12.007], [1.303, 0.606, 6.306], [10.314, 9.224, 5.206], [6.932, 7.089, 9.764], [5.412, 8.695, 6.1], [7.575, 3.194, 5.347], [0.87, 3.886, 13.659], [4.342, 8.67, 11.744], [4.794, 4.163, 10.108], [6.86, 7.035, 11.351], [7.502, 1.809, 10.809], [10.311, 4.13, 9.63], [4.936, 7.294, 6.843], [5.882, 4.093, 11.333], [0.797, 3.294, 10.658], [6.409, 2.52, 7.65], [6.594, 1.3, 8.711], [6.242, 6.45, 7.29], [2.252, 3.143, 9.888], [8.523, 5.543, 8.269], [9.925, 8.053, 11.259], [10.264, 0.127, 6.09], [8.124, 1.368, 9.33], [0.206, 1.9, 11.139], [3.272, 7.417, 11.978], [7.313, 3.442, 10.91], [4.307, 9.15, 10.203], [9.132, 2.937, 5.754], [0.816, 5.0, 5.678], [6.099, 10.469, 7.901], [1.973, 8.036, 9.822], [6.217, 2.586, 6.025], [9.75, 4.507, 8.143], [1.025, 4.172, 12.072], [9.269, 3.171, 7.358], [0.504, 5.069, 7.276], [4.152, 6.164, 5.966], [0.719, 6.55, 5.113], [3.969, 9.952, 12.602], [3.755, 4.588, 6.197], [9.398, 0.146, 14.569], [2.544, 9.824, 8.271], [3.454, 4.271, 7.76], [0.573, 6.909, 11.534], [7.463, 6.754, 8.283], [2.908, 9.427, 14.833], [4.085, 1.266, 14.457], [3.888, 0.28, 6.277], [4.923, 3.544, 5.698], [3.246, 8.68, 9.102], [9.679, 10.195, 7.553], [4.7, 4.592, 15.166], [2.718, 2.439, 20.934], [10.493, 2.43, 21.129], [4.122, 7.68, 21.424], [2.751, 0.682, 22.885], [8.002, 0.682, 22.886], [8.829, 3.905, 15.211], [0.17, 5.076, 14.603], [10.486, 5.927, 21.134], [7.996, 4.181, 22.9], [2.302, 6.452, 15.65], [6.855, 5.318, 18.309], [6.715, 0.481, 18.181], [4.064, 4.303, 19.362], [9.369, 4.177, 21.425], [2.746, 4.179, 22.895], [0.312, 0.676, 22.944], [2.769, 4.407, 17.244], [2.71, 5.925, 20.937], [8.045, 5.358, 14.095], [7.96, 5.925, 20.939], [8.735, 5.86, 18.629], [7.969, 2.441, 20.939], [10.493, 9.425, 21.126], [2.264, 3.69, 14.43], [3.569, 7.237, 19.007], [1.46, 2.43, 22.517], [7.999, 7.678, 22.89], [0.531, 6.222, 18.09], [5.558, 7.685, 22.954], [2.378, 9.863, 18.779], [10.098, 0.771, 12.741], [1.592, 8.674, 17.425], [9.698, 2.659, 16.824], [4.122, 4.181, 21.424], [6.711, 2.433, 22.522], [5.239, 9.43, 21.133], [4.906, 7.176, 16.456], [1.562, 1.141, 18.273], [9.067, 5.487, 16.635], [6.497, 8.178, 18.728], [4.522, 2.117, 17.221], [9.372, 0.684, 19.271], [0.308, 7.678, 22.949], [5.27, 2.857, 14.516], [5.562, 0.681, 22.947], [9.374, 7.676, 21.422], [5.555, 4.181, 22.953], [5.43, 6.696, 18.274], [4.128, 0.683, 21.421], [2.747, 7.678, 22.892], [6.706, 5.93, 22.525], [5.244, 2.434, 21.132], [0.296, 6.474, 16.065], [5.236, 5.933, 21.138], [10.303, 2.4, 18.659], [2.717, 9.428, 20.936], [2.202, 5.548, 18.884], [3.215, 8.232, 16.272], [9.246, 4.057, 19.311], [1.459, 9.426, 22.517], [9.135, 7.724, 19.311], [7.969, 9.428, 20.937], [3.139, 2.688, 18.589], [0.305, 4.177, 22.951], [9.379, 0.677, 21.419], [6.709, 9.43, 22.519], [1.356, 3.694, 19.122], [7.162, 2.805, 15.183], [1.455, 5.925, 22.521], [9.951, 7.719, 14.773], [8.039, 9.494, 18.717], [3.04, 4.792, 15.563], [7.52, 8.196, 14.438], [8.035, 1.052, 16.296], [8.818, 9.125, 15.169], [6.261, 5.624, 11.819], [8.706, 9.329, 16.897], [5.328, 3.316, 12.624], [5.038, 0.577, 17.895], [10.141, 9.361, 12.11], [8.563, 6.975, 13.811], [6.718, 3.027, 19.044], [3.952, 0.794, 19.346], [0.758, 1.111, 15.629], [5.93, 6.426, 14.586], [5.954, 1.386, 10.227], [3.961, 9.715, 17.506]]}, "structure_after_r2SCAN": {"cell_angstrom": [10.5, 10.5, 28.0], "elements": "O Si O O Si O O O O O O O Si Si O O Si Si O O Si O O O O O O Si Si O Si Si O Si Si Si O Si O O O Si Si O O O O O Si Si O O Si Si O O O O O O Si O O O O Si O O O O Si O O O O Hf O O Hf O O O O O O O Hf O O O O O O Hf O O O O Hf O O O Hf Hf O O Hf Hf O O O O O O O O Hf O Hf O Hf Hf O Hf O Hf O Hf O Hf Hf O Hf O O Hf O Hf Hf O O Hf O Hf Al O Na Al O O O Al O Al Na O Na Na O O", "tags": "1110101000100111000001001001111110110001010111110001001000010100101100101222221122111122212121221122121111222111111212221222212121112121222112111111111111111111", "positions_angstrom": [[2.605, 5.598, 10.102], [2.091, 6.88, 10.918], [8.113, 1.158, 12.081], [10.174, 3.996, 5.046], [3.024, 0.113, 13.724], [6.128, 1.006, 5.523], [1.544, 0.664, 13.419], [4.032, 7.667, 8.147], [0.287, 7.834, 7.361], [8.171, 8.088, 7.711], [10.061, 2.728, 13.862], [9.475, 1.37, 5.437], [5.433, 10.312, 6.418], [3.283, 4.274, 9.409], [9.679, 8.366, 9.705], [8.439, 7.217, 11.882], [9.619, 8.668, 8.111], [2.504, 10.096, 6.679], [2.319, 4.42, 5.424], [2.261, 8.677, 5.877], [0.765, 8.012, 5.817], [5.852, 8.157, 11.972], [1.303, 0.606, 6.306], [10.314, 9.224, 5.206], [6.898, 7.08, 9.749], [5.412, 8.695, 6.1], [7.575, 3.194, 5.347], [0.771, 3.827, 13.608], [4.324, 8.678, 11.706], [4.751, 4.146, 10.118], [6.812, 7.031, 11.327], [7.457, 1.83, 10.81], [10.286, 4.112, 9.627], [4.936, 7.294, 6.843], [5.823, 4.096, 11.348], [0.767, 3.249, 10.626], [6.409, 2.52, 7.65], [6.594, 1.3, 8.711], [6.242, 6.45, 7.29], [2.225, 3.124, 9.862], [8.523, 5.543, 8.269], [9.894, 8.01, 11.25], [10.264, 0.127, 6.09], [8.112, 1.392, 9.346], [0.182, 1.848, 11.11], [3.268, 7.414, 11.949], [7.264, 3.458, 10.942], [4.305, 9.149, 10.172], [9.132, 2.937, 5.754], [0.816, 5.0, 5.678], [6.099, 10.469, 7.901], [1.964, 8.029, 9.808], [6.217, 2.586, 6.025], [9.75, 4.507, 8.143], [0.963, 4.129, 12.036], [9.269, 3.171, 7.358], [0.504, 5.069, 7.276], [4.152, 6.164, 5.966], [0.719, 6.55, 5.113], [3.916, 9.978, 12.521], [3.755, 4.588, 6.197], [9.308, 0.103, 14.538], [2.544, 9.824, 8.271], [3.454, 4.271, 7.76], [0.565, 6.895, 11.532], [7.463, 6.754, 8.283], [2.848, 9.298, 14.69], [3.996, 1.187, 14.448], [3.888, 0.28, 6.277], [4.923, 3.544, 5.698], [3.236, 8.674, 9.088], [9.679, 10.195, 7.553], [4.569, 4.539, 15.153], [2.468, 2.356, 20.836], [10.242, 2.348, 21.03], [3.872, 7.598, 21.326], [2.5, 0.599, 22.786], [7.752, 0.6, 22.787], [8.705, 3.839, 15.123], [0.072, 5.019, 14.538], [10.236, 5.845, 21.035], [7.746, 4.099, 22.801], [2.174, 6.366, 15.578], [6.694, 5.26, 18.164], [6.516, 0.4, 18.062], [3.853, 4.222, 19.269], [9.119, 4.095, 21.326], [2.496, 4.097, 22.796], [0.062, 0.593, 22.845], [2.554, 4.31, 17.163], [2.46, 5.842, 20.838], [7.94, 5.294, 14.013], [7.71, 5.842, 20.84], [8.572, 5.781, 18.512], [7.719, 2.358, 20.84], [10.243, 9.343, 21.027], [2.148, 3.589, 14.392], [3.363, 7.156, 18.895], [1.21, 2.347, 22.418], [7.749, 7.596, 22.791], [0.34, 6.165, 18.019], [5.308, 7.602, 22.856], [2.186, 9.783, 18.646], [10.026, 0.73, 12.708], [1.43, 8.592, 17.286], [9.542, 2.606, 16.75], [3.872, 4.099, 21.325], [6.461, 2.351, 22.423], [4.989, 9.347, 21.034], [4.777, 7.11, 16.381], [1.362, 1.068, 18.157], [8.936, 5.421, 16.526], [6.261, 8.112, 18.677], [4.356, 2.081, 17.154], [9.152, 0.605, 19.176], [0.058, 7.596, 22.85], [5.143, 2.804, 14.515], [5.312, 0.599, 22.848], [9.124, 7.594, 21.323], [5.305, 4.099, 22.854], [5.248, 6.605, 18.202], [3.878, 0.601, 21.322], [2.497, 7.596, 22.793], [6.456, 5.848, 22.426], [4.993, 2.352, 21.033], [0.171, 6.428, 15.989], [4.986, 5.85, 21.039], [10.106, 2.321, 18.586], [2.467, 9.346, 20.837], [2.002, 5.47, 18.79], [3.093, 8.149, 16.166], [9.027, 3.973, 19.211], [1.209, 9.343, 22.418], [8.913, 7.646, 19.215], [7.719, 9.346, 20.838], [2.925, 2.61, 18.495], [0.055, 4.094, 22.852], [9.129, 0.595, 21.32], [6.459, 9.348, 22.42], [1.148, 3.624, 19.05], [7.033, 2.758, 15.153], [1.205, 5.843, 22.422], [9.84, 7.672, 14.703], [7.823, 9.412, 18.619], [2.9, 4.714, 15.508], [7.41, 8.132, 14.354], [7.896, 0.987, 16.232], [8.696, 9.076, 15.086], [6.181, 5.639, 11.812], [8.511, 9.225, 16.812], [5.269, 3.315, 12.639], [4.841, 0.518, 17.789], [10.061, 9.323, 12.098], [8.465, 6.908, 13.757], [6.506, 2.962, 18.885], [3.745, 0.71, 19.24], [0.643, 1.128, 15.578], [5.816, 6.346, 14.518], [5.93, 1.393, 10.215], [3.772, 9.665, 17.383]]}, "run_times": ["melt and quench of 2 cells with the learned potential PET-MAD, 64 runs (160 atoms): 2,497 to 6,176 s each on 4 vCPUs (AMD EPYC, Intel Xeon).", "r²SCAN relaxation, 125 runs (160 atoms): 102 to 936 s each on 16 vCPUs (AMD EPYC, Intel Xeon).", "HSE06 single point, 4 runs (160 atoms): 386 to 855 s each on 16 vCPUs (AMD EPYC, Intel Xeon)."]}